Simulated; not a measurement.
{"formula": "HfRu", "space_group": "Pm-3m", "property": "a structure, formation energy and energy above competing phases from up to four learned potentials", "method": {"name": "a look by learned potentials, starting from the crystal as relaxed in r²SCAN", "program": "UPET 0.3.1; MACE 0.3.16; ASE 3.30", "run_in": "the learned potential PET-MAD", "as_run": ["Learned potentials relaxed the crystal again, with its symmetry kept, so the structure and all values here come from their relaxations and not from DFT's. They give no moments and no gap. This is PET-MAD's structure."], "in_general": "Up to four learned potentials, and not DFT, relax the crystal, its elements and its likeliest competing phases: PET-MAD 1.6 and PET-OMATPES, which learned r²SCAN, and PET-OMat and MACE-MPA-0, which learned PBE. The first that suits it gives the values. None has dispersion or tells magnetic orders apart. For nine in ten dense, nonmagnetic crystals, volume was within 1% of r²SCAN's, and energy above competing phases within 25 meV per atom. ASE relaxes each structure, and our own scripts compare their energies. A gas is taken as a solid, with a fixed correction to r²SCAN's gas in the potentials that learned that functional."}, "notes": ["potential | learned from | space group | volume (Å³ per atom) | formation energy (eV per atom) | height above the lowest mixture (meV per atom)", "Fixed settings of the potentials' relaxations of a crystal and its competing phases, unless a run says otherwise: BFGS moves the atoms and the cell together, in steps of up to 0.15 Å, until the forces are under 0.003 eV/Å or ten energies in a row lie within 0.04 meV per atom. It stops after 300 steps, or fewer in a cell of over 20 atoms, and has then settled only if its energy moved by under 2 meV per atom in the last fifth of those steps."], "values": {"volume_in_a_learned_potential_at_its_own_relaxed_structure_in_Å³_per_atom": 16.99, "formation_energy_in_a_learned_potential_at_its_own_relaxed_structures_in_eV_per_atom": -0.876, "energy_above_competing_phases_in_a_learned_potential_at_its_own_relaxed_structures_in_meV_per_atom": -297}, "structure": {"cell": {"a": 3.231}, "sites": [["Hf", "1a", 0, 0, 0], ["Ru", "1b", 0.5, 0.5, 0.5]], "relaxed_in": "r²SCAN", "starting_structure": "a measured one from the Crystallography Open Database"}, "notes_on_the_results": {"notes": ["Learned potentials relaxed the crystal again, with its symmetry kept, so the structure and all values here come from their relaxations and not from DFT's. They give no moments and no gap. This is PET-MAD's structure.", "Relaxed HfRu: space group Pm-3m, 2 atoms in the primitive cell, 16.99 Å³ per atom, 13.66 g/cm³", "{\"group\": \"Pm-3m\", \"cell\": {\"a\": 3.239}, \"sites\": [[\"Hf\", \"1a\", 0, 0, 0], [\"Ru\", \"1b\", 0.5, 0.5, 0.5]]}", "Neighbours: Hf has 8 Ru at 2.80 Å and 6 Hf at 3.24 Å. Ru has 8 Hf at 2.80 Å and 6 Ru at 3.24 Å.", "PET-MAD | r²SCAN | Pm-3m | 16.99 | −0.876 | −297", "PET-OMATPES | r²SCAN | Pm-3m | 16.76 | −0.909 | −300", "PET-OMat | PBE | Pm-3m | 17.04 | −0.791 | −263", "MACE-MPA-0 | PBE | Pm-3m | 17.07 | −0.812 | −262", "Each potential's energies are on its own scale. It relaxed the elements too, and the listed phases that were likeliest to compete: 3 compounds of other formulas. In PET-MAD the energy above these competing phases is −297 meV per atom, which is the height above the mixture.", "In each potential, the lowest mixture is 62% Hf₃Ru₂ (from Alexandria, space group P4/mmm) and 38% HfRu₂ (structure by analogy, space group P6_3/mmc), by atoms.", "Relaxing the crystal took 2 steps in PET-MAD, 2 steps in PET-OMATPES (from PET-MAD's result), 2 steps in PET-OMat and 2 steps in MACE-MPA-0."]}, "run_times": {"this_calculation": ["The learned potentials MACE-MPA-0, PET-MAD, PET-OMat and PET-OMATPES, relaxation in each, 8 runs: from 16 s (2 atoms) to 32 s (24 atoms) on 4 vCPUs, summing to 3.3 min."]}}